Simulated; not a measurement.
{"formula": "K2Cr3Cl2F6", "space_group": "P2_1/c", "property": "relaxed structure and formation energy", "method": {"name": "r²SCAN+U (U = 1 eV on Cr)", "program": "dft", "known_error": "On oxides and halides with a U in our tests, it missed measured formation enthalpies by 0.03 eV per atom and volumes by 1% on average. Its competing phases and elements may have used one too. Put on one zero, their energies agreed within 0.13 meV per atom in nine of ten, but about one magnetic run in fifty ended in another state."}, "notes": ["A learned potential took the relaxation's first steps, and DFT finished it. No distortion of lower symmetry was looked for, except any that an order of spins or orbitals brings, so the crystal may be unstable against one.", "The hull is built from a list of measured and predicted phases of these elements, in the same method. Most of those were relaxed by a learned potential and then loosely by DFT, which in a few left the potential's cell as it was.", "The energies of the metals with a U, and of O₂, F₂ and Cl₂, each have a shift that is fitted to measured formation enthalpies.", "In our tests on fluorides of Cr and Co, the method favoured the metal's higher valence by about 0.2 eV per metal atom, which bears on the energy above the hull.", "A label such as Cr1 counts that element's sites, in the structure's order.", "The formation energy is relative to bcc K, Cr's fitted energy, Cl₂'s fitted energy and F₂'s fitted energy.", "Our list of phases has no other structure of this formula, so none was compared.", "Its gap is called direct or indirect in the zone of the magnetic cell, which is twice as large as the crystal's primitive cell and folds its bands.", "In our tests on five chlorides and bromides, the gap in r²SCAN with a U was up to 1.5 eV too narrow. We have tested no fluoride, whose gap may be several eV too narrow.", "r²SCAN+U can choose the wrong magnetic order, or give one to a crystal that really has none."], "caution": "Some of these results are doubtful; see the notes after them.", "values": {"formation_energy_eV_per_atom": -2.57, "energy_above_hull_meV_per_atom": 0, "band_gap_eV": 2.16, "gap_is_direct": true, "least_direct_gap_eV": 2.16, "density_g_per_cm3": 3.03, "volume_Å3_per_atom": 17.66, "magnetic_order": "antiferromagnetic", "kind_of_order_is_decided_in_this_method": true, "net_moment_μB_per_formula_unit": 0.0, "dimensions_of_bonding": 3, "is_polar": false, "nearest_neighbours_Å": {"Cr–F": 1.98, "K–F": 2.58, "Cr–Cl": 2.83}, "neighbours": {"K": "6 F at 2.58 to 3.21 Å and 3 Cl (1 at 3.10, 1 at 3.28 and 1 at 3.36 Å)", "Cr1 and Cr2": "4 F at 1.98 to 2.00 Å and 2 Cl at 2.83 to 2.95 Å [CrF₄Cl₂ octahedron, uneven bonds, angles 81 to 107°]", "Cl": "3 Cr (1 at 2.83, 1 at 2.94 and 1 at 2.95 Å) and 3 K (1 at 3.10, 1 at 3.28 and 1 at 3.36 Å)", "F1 and F2": "2 Cr at 1.98 to 2.00 Å (133 to 137° apart) and 2 K at 2.78 to 2.90 Å", "F3": "2 Cr at 1.98 Å (114° apart) and 2 K at 2.58 and 3.21 Å"}, "shortest_distances_of_other_pairs_Å": {"Cr–Cr": 3.32, "K–K": 3.51, "K–Cr": 3.67}, "lowest_mixture_of_other_formulas": [{"formula": "KCrF4", "space_group": "Pnma", "share_of_atoms": 0.615, "formation_energy_eV_per_atom": -3.113, "structure_is_from": "the Materials Project"}, {"formula": "KCrCl3", "space_group": "P2_1/c", "share_of_atoms": 0.256, "formation_energy_eV_per_atom": -1.737, "structure_is_from": "our own calculations"}, {"formula": "CrF3", "space_group": "R-3c", "share_of_atoms": 0.068, "formation_energy_eV_per_atom": -3.044, "structure_is_from": "the Materials Project"}, {"formula": "Cr", "share_of_atoms": 0.06}], "energy_above_that_mixture_meV_per_atom": -1}, "measured": ["Measured at 293 K: a = 6.511 Å, b = 11.157 Å, c = 7.391 Å and β = 122.55° (Journal of the Chemical Society, Dalton Transactions 2623, 1986; COD 7043526). The relaxed volume is 1.4% larger. In the measured cell, the relaxed fractional coordinates put every atom within 0.05 Å of its measured place.", "Measured: volume 17.41 Å³/atom (293 K, diffraction)."], "structure": {"cell": {"a": 6.574, "b": 11.192, "c": 7.419, "beta": 122.76}, "sites": [["K", "4e", 0.3013, 0.0491, 0.6405], ["Cr", "2a", 0, 0, 0], ["Cr", "4e", 0.1585, 0.7463, 0.2761], ["Cl", "4e", 0.3374, 0.1701, 0.0333], ["F", "4e", 0.0533, 0.5832, 0.2911], ["F", "4e", 0.1372, 0.6864, 0.0129], ["F", "4e", 0.259, 0.5924, 0.7451]], "relaxed_in": "r²SCAN+U (U = 1 eV on Cr)", "before_relaxation": {"source": "a measured one from the Crystallography Open Database", "space_group": "P2_1/c", "cell": {"a": 6.511, "b": 11.157, "c": 7.391, "beta": 122.55}, "sites": [["K", "4e", 0.3006, 0.0475, 0.6365], ["Cr", "2a", 0, 0, 0], ["Cr", "4e", 0.1621, 0.747, 0.2782], ["Cl", "4e", 0.3355, 0.1712, 0.0272], ["F", "4e", 0.0584, 0.5848, 0.2963], ["F", "4e", 0.1424, 0.6887, 0.0163], ["F", "4e", 0.2595, 0.5908, 0.7468]]}}, "notes_on_the_results": {"notes": ["Through its 2 Cl and 4 F, Cr1 shares edges with 2 Cr, and corners with 4 Cr (Cr–F/Cl–Cr 133 to 150°). Through its 2 Cl and 4 F, Cr2 shares an edge with 1 Cr, and corners with 6 Cr (Cr–F/Cl–Cr 133 to 150°). That count leaves out K.", "The relaxed crystal is itself among the listed phases, one from the Materials Project, and the Materials Project or the COD lists a sample in its space group.", "The lowest calculated mixture of competing phases rests on the fitted energy of Cr, with which that metal's compounds are usually off by 0.1 eV for each of its atoms, and seldom by over 0.3. Alloys and other metal-rich compounds of Cr are left out in r²SCAN+U, and one of them might lower the mixture.", "Occupations of the d shells' natural orbitals, out of 1 for each spin, with U = 1 eV on Cr: Cr1, majority 0.99 × 2, 0.98, 0.95, 0.18 and minority 0.13, 0.08, 0.05, 0.04, 0.03; Cr2, majority 0.99 × 2, 0.98, 0.95, 0.18 and minority 0.13, 0.07, 0.05, 0.04, 0.03.", "The electrons with a U may settle in several states, and this is the lowest that a search found in this cell."]}, "run_times": {"relaxation_and_ground_state": ["The learned potential PET-OMat, first guess at the structure, which DFT may not use (26 atoms): 8 s on 4 vCPUs (Intel Xeon).", "r²SCAN+U single point, 6 runs (26 atoms, 18 k-points, spin-polarised): from 31 s to 52 s (both of those: light settings) on 4 vCPUs (AMD EPYC), summing to 4.1 min.", "r²SCAN+U single point, 22 runs (spin-polarised): from 11 s (26 atoms, 18 k-points, light settings) to 55 s (52 atoms, 48 k-points) on 16 vCPUs (AMD EPYC), summing to 8.0 min.", "r²SCAN+U search for the lowest filling of the orbitals, 2 runs (spin-polarised, light settings): 88 s (52 atoms, 4 k-points) and 99 s (26 atoms, 8 k-points) on 4 vCPUs (AMD EPYC).", "r²SCAN+U relaxation, 2 runs (26 atoms, 18 k-points, spin-polarised): 26 s (6 steps) and 29 s (5 steps) on 16 vCPUs (AMD EPYC).", "r²SCAN+U single point with band energies, 2 runs (52 atoms, 48 k-points, spin-polarised): 55 s (bands at 11 k-points) and 2.5 min (bands at 52 k-points) on 16 vCPUs (AMD EPYC).", "Together these used 3.8 vCPU-hours."]}}